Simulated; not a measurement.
{"formula": "MgCuAu6", "space_group": "P4/mmm", "property": "Mössbauer parameters", "of": {"nucleus": "197Au"}, "method": {"name": "r²SCAN", "program": "dft", "known_error": "Those of linear gold(I) were 11 to 38% too small, and those of square-planar gold(III) up to 1.9 mm/s off, most of all where the measured one is near zero."}, "notes": ["Spin–orbit coupling is left out, which can move the gradients at and beside Au. In our tests it moved some heavy elements' by next to nothing, and Bi's in Bi₂Se₃ by over half."], "caution": "Some of these results are doubtful; see the notes after them.", "structure": {"cell": {"a": 4.048, "c": 8.145}, "sites": [["Mg", "1a", 0, 0, 0], ["Cu", "1b", 0, 0, 0.5], ["Au", "1c", 0.5, 0.5, 0], ["Au", "1d", 0.5, 0.5, 0.5], ["Au", "4i", 0, 0.5, 0.2548]], "relaxed_in": "r²SCAN", "starting_structure": "a calculated one from the Alexandria database"}, "values": {"sites": {"Au1": {"isomer_shift_mm_per_s": null, "quadrupole_splitting_mm_per_s": -1.12, "Vzz_1e21_V_per_m2": -10.6, "asymmetry": 0, "Vzz_axis": "along c"}, "Au2": {"isomer_shift_mm_per_s": null, "quadrupole_splitting_mm_per_s": -0.49, "Vzz_1e21_V_per_m2": -4.66, "asymmetry": 0, "Vzz_axis": "along c"}, "Au3": {"isomer_shift_mm_per_s": null, "quadrupole_splitting_mm_per_s": -0.73, "Vzz_1e21_V_per_m2": -6.9, "asymmetry": 0.03, "Vzz_axis": "at right angles to c"}}}, "ground_state": {"method": "r²SCAN", "program": "dft", "energy_above_hull_meV_per_atom": 18, "magnetic_order": "none"}, "notes_on_the_results": {"notes": ["The parameters are for atoms at rest. Velocities are for the γ ray of 77.3 keV. The splitting has the sign of eQVzz, for the ground level's tabulated quadrupole moment Q of +547 mb (Stone, IAEA, INDC(NDS)-0833, 2021). A site's number counts its element's sites in the structure's order.", "At Au1 the isomer shift comes out as +1.19 mm/s.", "At Au2 the isomer shift comes out as +0.23 mm/s.", "At Au2, a coarser mesh of k-points changes the quadrupole splitting by 0.03 mm/s.", "At Au3 the isomer shift comes out as +0.64 mm/s.", "At Au3, a coarser mesh of k-points changes the quadrupole splitting by 0.04 mm/s.", "By Löwdin's projections in the DFT code, Au1's d orbitals hold 9.79 electrons, and dxy + dx²−y² − (dxz + dyz)/2 − dz² is +0.02, with z along the axis of Vzz; Au2's d orbitals hold 9.76 electrons, and dxy + dx²−y² − (dxz + dyz)/2 − dz² is +0.02, with z along the axis of Vzz; Au3's d orbitals hold 9.77 electrons, and dxy + dx²−y² − (dxz + dyz)/2 − dz² is +0.02, with z along the axis of Vzz. These counts move charge from anions to cations, so they compare only between sites with like neighbours, and to about 0.03 electron. A positive imbalance makes Vzz more positive, but uneven p orbitals, which aren't counted, often outweigh it.", "The isomer shift is against a source in Pt, from the density at the nucleus by a straight line that is fitted to the measured shifts of 12 sites. It misses those by nearly a fifth of their range, so the shift isn't given as a value."]}, "run_times": {"this_property": ["r²SCAN single point with electric field gradients (8 atoms, 2,744 k-points): 64 s on 4 vCPUs (Intel Xeon).", "r²SCAN single point with electric field gradients on a coarser k-mesh as a check (8 atoms, 1,440 k-points): 51 s on 4 vCPUs (Intel Xeon).", "r²SCAN single point (8 atoms, 648 k-points): 25 s on 4 vCPUs (AMD EPYC).", "Together these used 9.3 vCPU-minutes."]}}